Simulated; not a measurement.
{"formula": "NbFeCo", "space_group": "Imma", "property": "optical response and colour of a metal", "method": {"name": "r²SCAN", "program": "dft", "known_error": "In our tests on 21 metals, its reflectance near 633 nm missed the measured one by 4 percentage points in the median, but by 19 to 28 in copper, TiN and AuAl₂, and in an earlier test by 38 in VN."}, "notes": ["The spectrum is that of independent particles, without local fields or spin–orbit coupling. The free electrons' damping isn't calculated, but taken as 0.1 eV. The transitions between bands are smeared by 0.1 eV, and their lifetimes, which would smooth peaks and dips, are left out.", "A reflectance is a flat surface's at normal incidence, and the colour is that of its mirror reflection in daylight. They and ε are means over polarisations. The film is free-standing and has that mean ε, and the sunlight is AM1.5G. The sphere is far smaller than the wavelength, and a value for a range is a mean over photon energy.", "These are the figures of the magnetic order that is given, and can change much with that order. The plasma energy and colour can be far off if the moments are false.", "The lowest plasmon is taken as the first energy at which ε₁ rises through zero with an ε₂ under 2, or under 5 if that zero is sharp. The strongest peak of energy loss can lie far higher. Over 8 eV ε₁ often grazes zero, so the plasmon can be many eV wide, and another zero could have counted. Its energy hasn't been tested against measurement.", "The remaining notes are on the crystal's structure and ground state.", "r²SCAN puts the magnetic metals Cr, Fe and Co too low in energy beside many of their compounds, so one that has been made can seem unstable, most of all where that element is among its competing phases.", "r²SCAN can give a metal moments that are too large, or that the real one lacks, and can choose the wrong order."], "structure": {"cell": {"a": 4.889, "b": 4.918, "c": 6.72}, "sites": [["Nb", "4e", 0, 0.25, 0.6291], ["Fe", "4c", 0.25, 0.25, 0.25], ["Co", "4a", 0, 0, 0]], "relaxed_in": "r²SCAN", "starting_structure": "a calculated one from the Alexandria database"}, "values": {"unscreened_plasma_energy_of_free_electrons_eV": 3.55, "polarisation_of_plasmon_and_onset": "none, as they are those of the mean ε", "lowest_plasmon_eV": 19.91, "interband_onset_eV": null, "reflectance_percent": {"450 nm": 57, "550 nm": 60, "633 nm": 60, "650 nm": 60}, "permittivity_at_633_nm": {"ε1": 1.3, "ε2": 31}, "interband_ε2": {"0.5 eV": 107, "0.75 eV": 67, "1 eV": 38, "1.25 eV": 35, "1.5 eV": 34, "2 eV": 31, "3 eV": 22, "5 eV": 9.4}, "colour_CIELAB": {"L*": 82, "a*": 0, "b*": 2, "C*": 2}, "sunlight_absorbed_by_an_opaque_piece_percent": 38, "daylight_through_a_10_nm_film_percent": 15, "width_of_hyperbolic_range_eV": 0.0, "absorption_of_a_small_sphere_in_water_um2_per_um3": {"400 to 700 nm": 10, "700 to 1350 nm": 3.9}, "mean_interband_ε2_from_800_to_2500_nm": 51}, "ground_state": {"method": "r²SCAN", "program": "dft", "energy_above_hull_meV_per_atom": 93, "magnetic_order": "ferromagnetic"}, "notes_on_the_results": {"notes": ["The free electrons' plasma energy is 3.55 eV (3.6 along a, 3.5 along b and 3.6 along c). The mean ε₁ first rises through zero at 1.12 eV, but with an ε₂ of 36 that is too damped to count as a plasmon. The lowest zero that is sharp, or has little loss, is the plasmon at 19.91 eV.", "The mean ε₂ of the transitions between bands is already over 1 at 0.3 eV, the lowest energy that is looked at, so no onset is given. A clear window, in which it stays under 1 just above the plasmon, is looked for only where the plasmon lies under 5 eV.", "At 633 nm, by axis, ε is −0.61 + 29i along a, 3.4 + 35i along b and 1.1 + 30i along c.", "The absorption of a small sphere of it in water has no strong, clear peak between 0.5 and 5 eV, but rises to 52 μm² per μm³ by 5 eV. The sphere's plasmon needs ε₁ near −3.5 and a small ε₂.", "From 1.65 eV to 2.26 eV, ε₁ is negative for one polarisation and positive for another, and that is the widest of several such stretches. But to count as hyperbolic it has to be larger in size than ε₂ in both, and no such range is 0.05 eV wide. Within that stretch it comes nearest at 2.11 eV, where ε is −0.66 + 28i along a, −2.0 + 33i along b and 1.5 + 29i along c."]}, "run_times": {"this_property": ["r²SCAN single point with independent-particle optics (6 atoms, 10×10×10 k-mesh, 109 bands, k·p interpolation between the k-points, spin-polarised): 3.4 min on 4 vCPUs (AMD EPYC)."]}}